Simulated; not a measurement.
{"formula": "Cu2HgSiS4", "space_group": "Pmn2_1", "property": "core-level shift in X-ray photoemission", "of": {"line": "Cu 2p", "reference": "copper, in space group 225"}, "method": {"name": "r²SCAN without spin–orbit coupling, with a core electron taken out of one atom in a supercell of 32 atoms, and the valence electrons relaxed (ΔSCF). Our own script subtracts the reference crystal's result", "program": "VASP 6.6.1, with our DFT code and pydefect 0.10.1 for a charged supercell's images", "known_error": "In our tests on 31 lines of mostly covalent crystals with a gap and no oxygen or halogen, it missed the measured shifts by 0.3 eV on average, usually too high, and by about 0.9 in diamond, AlN and ZnS, while in ionic oxides most shifts were about 1 eV too high."}, "notes": ["The hole leaves the supercell charged. The screening part includes a correction of +0.30 eV for its periodic images, with the electrons' permittivity of 7.6 to 8.5 that our DFT code gives in r²SCAN.", "Counted from the valence band's top, as the known error's measurements of such crystals are too, a shift tells as much of that top as of the atom's charge. Counted from the Fermi level, as most spectra are, the line would lie higher by up to that top's real distance from the conduction band. The top is r²SCAN's, whose error differs between kinds of state, so a small shift between two crystals with unlike tops may be the functional's.", "A positive shift is a higher binding energy than the reference's. The initial-state part is from the level's depth in the ground state, and the screening part is positive where the hole is screened less well than in the reference. Satellites, vibrations and surfaces are left out.", "The level's depth is from the crystal's own cell, and the screening part from two runs of the supercell with the same settings, with the hole and without. There the hole's atom is a species of its own, and the others may have softer PAW files.", "The reference was calculated at its measured structure.", "The remaining notes are on the crystal's structure and ground state.", "r²SCAN puts Cu's and Ag's filled d levels too high, so such a compound's gap is typically 0.6 to 1.1 eV too narrow, and can close."], "values": {"binding_energy_from_the_valence_band_top_eV": 932.26, "binding_energy_shift_eV": -0.44, "initial_state_part_eV": -1.49, "screening_part_eV": 1.05, "counted_from": "the valence band's top", "reference_counted_from": "the Fermi level"}, "structure": {"cell": {"a": 7.611, "b": 6.447, "c": 6.267}, "sites": [["Cu", "4b", 0.2489, 0.1734, 0], ["Hg", "2a", 0, 0.3479, 0.4949], ["Si", "2a", 0, 0.6812, 0.0056], ["S", "2a", 0, 0.3575, 0.0894], ["S", "2a", 0, 0.7117, 0.6648], ["S", "4b", 0.2228, 0.8407, 0.1362]], "relaxed_in": "r²SCAN", "starting_structure": "a calculated one from the Materials Project"}, "ground_state": {"method": "r²SCAN", "program": "our DFT code", "energy_above_hull_meV_per_atom": 0, "magnetic_order": "none"}, "run_times": {"this_property": ["Our DFT code, r²SCAN DFPT permittivity and Born charges with their ground state (16 atoms, 120 k-points, 1,440-point k-mesh for the field's response in a reduced basis): 5.5 min on 16 vCPUs (AMD EPYC).", "pydefect, image-charge correction: 2 s on 4 vCPUs (Intel Xeon).", "Its runs, timed or not, include those on its reference."]}}